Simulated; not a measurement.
{"material": "amorphous SiO₂/largely crystalline HfO₂ with an oxide layer of 75% Mg and 25% Ta", "family": "dipole layers between amorphous silica and largely crystalline hafnia", "design": {"dopant": "Mg", "codopant": "Ta", "share": 25}, "added_cations_1e14_per_cm2": {"Mg": 5.44, "Ta": 1.81}, "method": "Learned potentials made this structure. NEP89 quenched the two films, and PET-MAD relaxed them, and then, with every mass set to 25 u, melted the middle of the stack at 5000 K, held it at 3200 K for 4.5 ps, cooled it to 1400 K in 9 ps and then to 100 K, and relaxed it. r²SCAN at 500 eV (PAW, Γ point, dipole correction) then relaxed it for up to 12 steps, towards 0.12 eV/Å. Atoms tagged 0 stayed where the potentials put them, and those tagged 2 moved as one body. The undoped stacks' and crystalline oxides' values were calculated beforehand in the DFT code, with the same PAW files. A threshold shift is the vacuum step of a blank, which is the same stack with a layer of HfO₂, less this stack's.", "check_against_measurements": "This method missed its check: for six elements, differences between mean shifts were 0.32 V off, where 0.25 was allowed and predicting no change gives 0.44. That supports a large change's direction, and not its size. The other quantities are unchecked.", "limits": "There is no silicon channel, gate metal or fixed charge, and the layer was put at the interface by hand. The potentials have no explicit long-range electrostatics. PET-MAD's energies favour large dipoles more than r²SCAN's do, so it probably exaggerates differences between layers. The slab's free faces can set its gap. The melt's height is fixed by an assumed volume for each oxide, which the added thickness mostly repeats.", "note": "This is one small glass. Its step scatters from glass to glass by 0.6 to 1.2 V, depending on the layer, so only the mean of many is a prediction. A state's shares are as the DFT code divides it among the atoms, and another division would give other shares.", "zero_of_the_shifts": "The blank only adds HfO₂ to HfO₂, which should shift nothing, yet its vacuum step lies 0.26 ± 0.05 V from that of the stack with no layer, for an unknown cause. So the zero of these shifts is unsure by about that much, and those from the blank were mostly more negative than the measured ones.", "threshold_shift_of_all_cells_V": {"mean": -0.267, "standard_error": 0.081, "cells": 128, "mean_from_the_stack_with_no_layer": -0.003}, "r2SCAN": {"vacuum_step_hafnia_less_silica_eV": -1.845, "slab_gap_eV": 4.147, "highest_filled_state_shares": {"Si": 0.04, "O": 0.95, "Hf": 0.0, "Mg": 0.01, "Ta": 0.0}, "lowest_empty_state_shares": {"Si": 0.0, "O": 0.41, "Hf": 0.59, "Mg": 0.0, "Ta": 0.0}, "threshold_shift_V": -0.176, "largest_force_left_eV_per_angstrom": 0.089, "dopants": {"Mg": {"effective_coordination_number": 4.28, "oxygen_bond_angstrom": 2.018, "share_of_its_oxygens_on_Si": 0.61, "share_of_its_oxygens_on_Hf": 0.48}, "Ta": {"effective_coordination_number": 4.28, "oxygen_bond_angstrom": 1.892, "share_of_its_oxygens_on_Si": 0.33, "share_of_its_oxygens_on_Hf": 0.56}}, "Si_O_Si_bridges": 39, "oxygens_on_one_Si": 18, "O_O_bonds": 0}, "structure_from_the_learned_potentials": {"cell_angstrom": [10.5, 10.5, 28.0], "elements": "Si O Si O Si O Si Si O O O Si O Si O O O Si O O O O Si O Si O O O O Si O O O O O O Si Si Si Si Si O O O O O Si O O O O O O O O O Si O O O Si Si O O O Si O Si O O Si Si O O Hf Hf O O Hf O Hf O O O O Hf Hf O Hf O Hf O O Hf O O O O O Hf O Hf O O O O Hf O O O O Hf O O Hf O O Hf Hf O O Hf O Hf Hf O Hf O O O Hf O O O Hf O O O O O O Hf Hf O Mg Ta O O O Mg O O Ta O O O Mg O O Mg Mg Mg O", "tags": "0101000011111101111111011001100100101110100001111000001000010100110100101212211221211221122211122111212111112212111122111222121212212212221212221111111111111111111", "positions_angstrom": [[3.743, 9.258, 7.137], [3.444, 4.072, 10.718], [0.996, 9.025, 6.296], [3.908, 1.531, 10.9], [5.669, 6.847, 7.303], [3.729, 0.395, 7.351], [1.188, 6.043, 5.976], [9.689, 3.949, 5.745], [7.594, 10.041, 12.378], [1.616, 7.994, 12.803], [9.459, 2.356, 10.09], [8.754, 1.197, 9.172], [1.436, 7.1, 9.872], [0.516, 2.91, 10.266], [6.398, 7.084, 8.728], [8.199, 4.588, 12.974], [0.531, 5.544, 12.602], [6.889, 5.065, 12.184], [0.312, 4.517, 9.766], [8.729, 10.367, 10.044], [6.374, 6.168, 13.361], [0.587, 8.65, 15.219], [3.985, 4.706, 6.098], [6.812, 3.912, 15.539], [10.086, 9.923, 15.516], [5.349, 4.508, 5.172], [6.988, 3.467, 7.006], [10.077, 3.074, 17.54], [1.545, 9.576, 10.395], [10.188, 5.199, 8.411], [9.614, 4.097, 7.372], [3.612, 0.249, 14.44], [8.946, 6.193, 8.695], [3.477, 3.138, 6.336], [0.775, 2.923, 11.835], [4.702, 2.614, 8.418], [4.096, 4.041, 12.261], [8.551, 9.347, 11.255], [3.537, 2.585, 9.789], [4.295, 1.884, 7.033], [7.967, 2.725, 15.363], [2.595, 9.152, 5.988], [4.532, 5.652, 7.348], [8.241, 4.316, 5.04], [0.747, 9.041, 7.907], [1.885, 2.483, 9.405], [1.065, 9.304, 11.911], [8.016, 7.979, 10.593], [7.456, 8.647, 17.93], [8.18, 1.117, 6.001], [0.695, 7.567, 5.629], [9.844, 1.242, 8.011], [0.072, 10.287, 5.808], [0.232, 5.026, 5.159], [9.958, 9.049, 11.979], [2.716, 5.594, 5.573], [6.854, 4.629, 5.854], [5.634, 1.477, 6.221], [7.288, 1.22, 8.412], [5.717, 3.956, 12.109], [9.772, 1.103, 6.359], [7.56, 0.012, 13.927], [5.046, 8.304, 6.801], [3.22, 8.6, 8.53], [7.225, 5.567, 10.697], [7.69, 6.712, 9.639], [6.85, 6.189, 6.364], [1.706, 8.49, 9.164], [0.929, 5.877, 7.587], [10.278, 2.436, 5.561], [4.908, 0.115, 15.345], [7.044, 1.832, 6.916], [8.9, 5.856, 16.81], [3.227, 3.075, 20.948], [5.898, 1.846, 17.72], [1.978, 6.567, 22.534], [6.081, 4.822, 22.958], [9.178, 6.907, 14.166], [8.538, 10.076, 18.839], [0.832, 4.818, 22.96], [1.979, 3.07, 22.534], [1.582, 10.478, 12.847], [8.476, 3.069, 20.948], [4.504, 1.299, 19.171], [1.957, 1.344, 19.048], [9.89, 8.317, 21.43], [7.228, 3.07, 22.534], [0.262, 0.868, 15.374], [2.977, 3.072, 18.805], [0.834, 8.318, 22.954], [4.641, 8.322, 21.43], [5.756, 10.071, 21.144], [4.393, 3.217, 17.384], [5.339, 5.015, 17.42], [0.799, 6.669, 17.827], [0.834, 1.32, 22.957], [8.475, 6.573, 20.947], [9.781, 1.22, 19.231], [1.058, 5.631, 15.284], [7.876, 5.584, 14.946], [3.275, 4.823, 22.906], [8.501, 6.631, 18.708], [0.504, 6.566, 21.144], [2.108, 8.403, 19.175], [4.717, 8.633, 19.261], [4.137, 4.912, 15.54], [3.166, 10.096, 18.799], [7.218, 1.076, 19.043], [0.506, 3.07, 21.144], [3.225, 10.069, 20.946], [6.705, 3.633, 18.315], [9.891, 4.818, 21.431], [4.233, 4.849, 19.285], [2.026, 2.778, 16.732], [0.759, 1.352, 17.315], [6.552, 6.34, 18.475], [8.526, 1.323, 22.906], [1.977, 10.068, 22.531], [5.587, 8.068, 17.592], [9.617, 8.304, 19.31], [4.01, 6.685, 17.52], [9.891, 1.32, 21.43], [6.083, 1.32, 22.959], [7.227, 6.571, 22.533], [8.55, 2.904, 18.803], [3.276, 8.32, 22.904], [2.597, 6.455, 18.929], [3.275, 1.322, 22.899], [6.139, 6.571, 15.877], [8.522, 4.821, 22.902], [4.641, 4.821, 21.431], [9.331, 4.844, 19.263], [8.526, 8.32, 22.906], [8.475, 10.071, 20.949], [0.324, 4.895, 17.024], [5.755, 3.07, 21.145], [3.226, 6.57, 20.947], [6.084, 8.323, 22.957], [9.814, 9.92, 17.176], [0.502, 10.069, 21.144], [3.527, 3.007, 13.363], [4.643, 1.32, 21.428], [7.229, 10.07, 22.535], [5.754, 6.572, 21.143], [2.322, 9.329, 14.392], [0.497, 6.821, 13.95], [1.686, 4.598, 18.666], [5.259, 1.628, 15.775], [1.968, 10.117, 17.202], [2.995, 1.259, 12.601], [9.261, 3.721, 15.04], [6.17, 9.963, 14.56], [4.622, 6.308, 14.418], [4.814, 9.867, 16.851], [3.765, 5.57, 12.831], [3.681, 7.811, 14.73], [3.624, 2.938, 15.412], [8.714, 9.722, 14.726], [7.759, 1.63, 14.145], [1.668, 5.583, 10.954], [0.718, 8.585, 17.783], [10.043, 3.821, 13.068], [7.904, 1.887, 16.77]]}, "structure_after_r2SCAN": {"cell_angstrom": [10.5, 10.5, 28.0], "elements": "Si O Si O Si O Si Si O O O Si O Si O O O Si O O O O Si O Si O O O O Si O O O O O O Si Si Si Si Si O O O O O Si O O O O O O O O O Si O O O Si Si O O O Si O Si O O Si Si O O Hf Hf O O Hf O Hf O O O O Hf Hf O Hf O Hf O O Hf O O O O O Hf O Hf O O O O Hf O O O O Hf O O Hf O O Hf Hf O O Hf O Hf Hf O Hf O O O Hf O O O Hf O O O O O O Hf Hf O Mg Ta O O O Mg O O Ta O O O Mg O O Mg Mg Mg O", "tags": "0101000011111101111111011001100100101110100001111000001000010100110100101212211221211221122211122111212111112212111122111222121212212212221212221111111111111111111", "positions_angstrom": [[3.743, 9.258, 7.137], [3.509, 4.115, 10.6], [0.996, 9.025, 6.296], [3.892, 1.571, 10.862], [5.669, 6.847, 7.303], [3.729, 0.395, 7.351], [1.188, 6.043, 5.976], [9.689, 3.949, 5.745], [7.748, 10.046, 12.202], [1.859, 8.0, 12.599], [9.509, 2.239, 10.127], [8.758, 1.131, 9.162], [1.406, 7.136, 9.843], [0.577, 2.826, 10.166], [6.398, 7.084, 8.728], [8.394, 4.528, 12.716], [0.786, 5.468, 12.42], [7.02, 4.951, 12.019], [0.325, 4.454, 9.736], [8.792, 10.2, 9.86], [6.62, 6.149, 13.118], [0.842, 8.681, 15.02], [3.985, 4.706, 6.098], [7.089, 3.957, 15.311], [10.401, 10.022, 15.23], [5.349, 4.508, 5.172], [6.988, 3.467, 7.006], [10.384, 3.126, 17.192], [1.616, 9.663, 10.305], [10.188, 5.199, 8.411], [9.614, 4.097, 7.372], [3.838, 0.324, 14.195], [8.946, 6.193, 8.695], [3.477, 3.138, 6.336], [0.969, 2.756, 11.714], [4.702, 2.614, 8.418], [4.202, 4.084, 12.136], [8.664, 9.247, 11.136], [3.559, 2.595, 9.725], [4.295, 1.884, 7.033], [8.228, 2.761, 15.07], [2.595, 9.152, 5.988], [4.532, 5.652, 7.348], [8.241, 4.316, 5.04], [0.747, 9.041, 7.907], [1.933, 2.488, 9.256], [1.175, 9.304, 11.806], [8.035, 7.855, 10.634], [7.846, 8.743, 17.578], [8.18, 1.117, 6.001], [0.695, 7.567, 5.629], [9.844, 1.242, 8.011], [0.072, 10.287, 5.808], [0.232, 5.026, 5.159], [10.088, 8.951, 11.829], [2.716, 5.594, 5.573], [6.854, 4.629, 5.854], [5.634, 1.477, 6.221], [7.288, 1.22, 8.412], [5.815, 3.868, 12.038], [9.772, 1.103, 6.359], [7.788, 0.057, 13.727], [5.046, 8.304, 6.801], [3.22, 8.6, 8.53], [7.213, 5.406, 10.502], [7.682, 6.662, 9.608], [6.85, 6.189, 6.364], [1.713, 8.518, 9.14], [0.929, 5.877, 7.587], [10.278, 2.436, 5.561], [5.138, 0.189, 15.088], [7.044, 1.832, 6.916], [9.275, 5.891, 16.502], [3.676, 3.15, 20.607], [6.266, 1.919, 17.41], [2.427, 6.642, 22.193], [6.53, 4.896, 22.617], [9.462, 6.918, 13.888], [8.91, 10.152, 18.52], [1.28, 4.893, 22.62], [2.427, 3.144, 22.193], [1.618, 10.463, 12.789], [8.925, 3.144, 20.607], [4.907, 1.378, 18.872], [2.366, 1.405, 18.709], [10.339, 8.392, 21.089], [7.677, 3.145, 22.194], [0.585, 0.966, 15.089], [3.364, 3.154, 18.512], [1.283, 8.393, 22.613], [5.089, 8.396, 21.089], [6.204, 10.146, 20.804], [4.758, 3.284, 17.087], [5.738, 5.081, 17.128], [1.19, 6.735, 17.542], [1.282, 1.395, 22.616], [8.924, 6.647, 20.606], [10.192, 1.291, 18.895], [1.404, 5.679, 15.056], [8.189, 5.612, 14.682], [3.723, 4.898, 22.565], [8.911, 6.712, 18.367], [0.953, 6.641, 20.804], [2.505, 8.505, 18.809], [5.139, 8.684, 18.94], [4.476, 4.989, 15.289], [3.58, 10.166, 18.426], [7.608, 1.171, 18.751], [0.955, 3.145, 20.803], [3.674, 10.144, 20.605], [7.085, 3.699, 18.021], [10.34, 4.892, 21.09], [4.653, 4.924, 18.966], [2.32, 2.96, 16.485], [1.104, 1.434, 17.037], [6.962, 6.428, 18.144], [8.974, 1.398, 22.565], [2.426, 10.143, 22.19], [5.983, 8.14, 17.253], [10.017, 8.388, 18.971], [4.402, 6.766, 17.214], [10.34, 1.395, 21.089], [6.532, 1.394, 22.618], [7.676, 6.645, 22.192], [8.912, 2.97, 18.497], [3.724, 8.395, 22.564], [2.996, 6.56, 18.617], [3.724, 1.396, 22.558], [6.489, 6.65, 15.583], [8.971, 4.896, 22.562], [5.089, 4.896, 21.09], [9.766, 4.921, 18.917], [8.975, 8.395, 22.565], [8.924, 10.146, 20.608], [0.735, 4.923, 16.809], [6.203, 3.145, 20.805], [3.674, 6.645, 20.606], [6.532, 8.397, 22.616], [10.184, 10.046, 16.891], [0.951, 10.144, 20.803], [3.542, 3.121, 13.235], [5.092, 1.395, 21.088], [7.678, 10.145, 22.194], [6.203, 6.647, 20.802], [2.594, 9.367, 14.228], [0.783, 6.802, 13.709], [2.078, 4.686, 18.461], [5.543, 1.693, 15.484], [2.345, 10.215, 16.834], [2.822, 1.434, 12.486], [9.517, 3.737, 14.746], [6.43, 9.981, 14.402], [4.911, 6.398, 14.182], [5.076, 9.954, 16.613], [3.988, 5.651, 12.64], [3.99, 7.919, 14.502], [3.917, 3.047, 15.19], [8.999, 9.823, 14.494], [7.97, 1.679, 13.853], [1.842, 5.552, 10.745], [1.114, 8.651, 17.377], [10.25, 3.78, 12.854], [8.218, 1.899, 16.455]]}, "run_times": ["melt and quench of 2 cells with the learned potential PET-MAD, 64 runs (163 atoms): 2,509 to 5,820 s each on 4 vCPUs (AMD EPYC, Intel Xeon).", "r²SCAN relaxation, 128 runs (163 atoms): 96 to 949 s each on 16 vCPUs (AMD EPYC, Intel Xeon).", "HSE06 single point, 4 runs (163 atoms): 372 to 1,101 s each on 16 vCPUs (AMD EPYC, Intel Xeon)."]}